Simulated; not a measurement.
{"formula": "Sc4NS2", "space_group": "Cmmm", "property": "relaxed structure and formation energy", "method": {"name": "r²SCAN", "program": "dft", "known_error": "On compounds other than oxides and halides in our tests, it missed measured formation enthalpies by 0.06 eV per atom and volumes by 1.6% on average. Its competing phases and elements may have used any of our builds. Put on one zero, their energies agreed within 0.13 meV per atom in nine of ten, but about one magnetic run in fifty ended in another state."}, "notes": ["A learned potential took the relaxation's first steps, and DFT finished it. No distortion of lower symmetry was looked for, except any that an order of spins or orbitals brings, so the crystal may be unstable against one.", "The hull is built from a list of measured and predicted phases of these elements, in the same method. Most of those were relaxed by a learned potential and then loosely by DFT, which in a few left the potential's cell as it was.", "In our tests the cohesive energies of 22 transition metals missed by 0.4 eV per atom on average, and a compound carries its elements' errors in proportion.", "The states at the Fermi level are averaged over about 0.1 eV.", "A label such as Sc1 counts that element's sites, in the structure's order.", "The formation energy is relative to hcp Sc (ferromagnetic in r²SCAN, unlike the real metal; the moments lower that metal by about 40 meV per Sc atom), N₂ molecules and orthorhombic S₈.", "Our list of phases has no other structure of this formula, so none was compared."], "values": {"formation_energy_eV_per_atom": -1.753, "energy_above_hull_meV_per_atom": 89, "cohesive_energy_eV_per_atom": 5.58, "band_gap_eV": 0.0, "states_at_fermi_level_per_eV_per_atom": 0.4, "unenhanced_sommerfeld_coefficient_mJ_per_K2_per_mol_of_atoms": 0.94, "density_g_per_cm3": 3.44, "volume_Å3_per_atom": 17.79, "magnetic_order": "none", "dimensions_of_bonding": 3, "is_polar": false, "nearest_neighbours_Å": {"Sc–N": 2.22, "Sc–S": 2.5}, "neighbours": {"Sc1": "2 N at 2.33 Å, 2 S at 2.50 Å and 7 Sc (1 at 3.08, 4 at 3.21 and 2 at 3.49 Å)", "Sc2": "1 N at 2.22 Å, 4 S at 2.52 Å and 8 Sc (4 at 3.21, 2 at 3.49 and 2 at 3.62 Å)", "N": "6 Sc (2 at 2.22 and 4 at 2.33 Å)", "S": "6 Sc (2 at 2.50 and 4 at 2.52 Å)"}, "lowest_mixture_of_other_formulas": [{"formula": "ScS", "space_group": "P6_3/mmc", "share_of_atoms": 0.571, "formation_energy_eV_per_atom": -2.123, "structure_is_by_analogy": true}, {"formula": "Sc6N5", "space_group": "C2/m", "share_of_atoms": 0.314, "formation_energy_eV_per_atom": -2.002, "structure_is_from": "Alexandria"}, {"formula": "Sc", "share_of_atoms": 0.114}], "energy_above_that_mixture_meV_per_atom": 89}, "structure": {"cell": {"a": 7.158, "b": 9.961, "c": 3.492}, "sites": [["Sc", "4g", 0.2849, 0, 0], ["Sc", "4j", 0, 0.2774, 0.5], ["N", "2c", 0.5, 0, 0.5], ["S", "4e", 0.25, 0.25, 0]], "relaxed_in": "r²SCAN", "before_relaxation": {"source": "a calculated one from the Alexandria database", "space_group": "Cmmm", "cell": {"a": 7.204, "b": 9.999, "c": 3.495}, "sites": [["Sc", "4g", 0.2856, 0, 0], ["Sc", "4j", 0, 0.2778, 0.5], ["N", "2c", 0.5, 0, 0.5], ["S", "4e", 0.25, 0.25, 0]]}}, "notes_on_the_results": {"notes": ["Through its 2 N and 2 S, Sc1 shares edges with 5 Sc, and corners with 10 Sc (Sc–N/S–Sc 97 to 180°). Through its 1 N and 4 S, Sc2 shares edges with 8 Sc, and corners with 9 Sc (Sc–S/N–Sc 100 to 180°).", "No lower state came from starting with parallel spins."]}, "run_times": {"relaxation_and_ground_state": ["The learned potential PET-MAD, first guess at the structure, which DFT may not use (7 atoms): 11 s on 4 vCPUs (AMD EPYC).", "r²SCAN single point, 5 runs (7 atoms): from 9 s (250 k-points, light settings) to 18 s (686 k-points) on 4 vCPUs (AMD EPYC), summing to 62 s.", "r²SCAN relaxation (7 atoms, 300 k-points, 5 steps): 9 s on 16 vCPUs (AMD EPYC).", "r²SCAN single point with band energies (7 atoms, 336 k-points, bands at 297 k-points): 8 s on 16 vCPUs (AMD EPYC).", "Together these used 9.4 vCPU-minutes."]}}